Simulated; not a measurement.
{"fragment": "BN", "formula": "BN", "face": "NiAl(110)", "about": "Part of a survey of atoms and small clusters of C, B, Si and P, some with N or O, which a precursor or co-reactant might leave in the thermal atomic layer deposition of NiAl on itself. The slab was cut from the crystal at rev-vdW-DF2's lattice (a = 2.881 Å), and is 6.2 Å thick, with its lowest 50% of atoms held and Al and Ni outermost. In rev-vdW-DF2 it had the lowest surface energy of 8 endings of 5 low-index faces that aren't polar, each in its smallest cell, at chemical potentials midway between those of the film's equilibria with its two neighbouring solids. In rev-vdW-DF2's tests of this slab with Cl, CO and an adatom, a finer k-mesh than the energies' moved an energy of adsorption by up to 0.02 eV (1.2%), a wider cell (where the site was the same) by 0.01 eV (1.1%), and more held layers by 0.04 eV (2.9%), where the percentages are of those energies' mean size.", "method": "Plane-wave PAW DFT. rev-vdW-DF2 made the structures and vibrations, from starts that learned potentials proposed, and r²SCAN+rVV10, optB88-vdW and RPBE are single points on those structures. optB88-vdW is close kin to rev-vdW-DF2, so their agreement shows little, and RPBE has no dispersion, so it binds large fragments too weakly. A star marks what is adsorbed. Each fragment is alone in its cell on a clean face, where a film that grows is crowded and rough. Energies are electronic, with no zero-point energy unless they say so. The slab is Al32Ni32, with its lowest 32 atoms held, in a cell of 0.94 nm² by 20 Å, with a dipole correction. Its k-mesh is 2×2 shifted for structures and 3×3 for energies, which are extrapolated from a Gaussian smearing of 0.2 eV. Each energy had a search for lower electronic states. rev-vdW-DF2's also tested for a magnet, and the other methods have spin only where it found one. Free molecules and solids were relaxed in rev-vdW-DF2 too, in cells and meshes of their own, and each method has one cutoff for them and the slab. Atoms count as bonded within 1.22 times the sum of their covalent radii plus 0.1 Å, and hollows of different stacking aren't told apart. Wavenumbers are with the slab held still, so by the reduced mass the stretch of a bond to one of its atoms is too low, by up to about half where that atom is much the lighter.", "search": "The learned potential PET-MAD relaxed 40 starts, which were made by docking it at random sites. It then tried 16 changes to the lowest. Another learned potential relaxed 48 more starts. DFT relaxed 3 of the proposed structures.", "known_errors": ["Against 9 binding energies of H, O and small molecules on Ru, Rh and Ir, derived from measurements, the mean absolute error was 0.33 eV (29% of the mean size) in rev-vdW-DF2, 0.49 (43%) in r²SCAN+rVV10, 0.33 (29%) in optB88-vdW and 0.29 (25%) in RPBE. In rev-vdW-DF2, all of them were too strong. RPBE's error is mostly that of NH₃ and two alkanes, which it binds too weakly or not at all. In rev-vdW-DF2, 7 differences between them of over 0.2 eV (0.61 on average) were 25% off, and 100% had the right sign. So rev-vdW-DF2 missed our pass mark (0.2 eV and 25%, with differences under 50% off and 85% right in sign). Trends between faces are barely tested. No measured case had a halogen, a precursor or a large ligand, or was on Mo or a compound.", "No measured case had B, Si, P, a bare cluster or a C–C scission, and the error in an energy of formation grows with each atom.", "A random 75 early fragments were searched again, about three times as hard and from another seed. In rev-vdW-DF2 that found a state over 0.1 eV lower (3% of a mean formation energy) in 6 of them, by at most 0.8 eV. The larger ones among them had had about 50 to 65 starts on PET-MAD, where later ones have 112."], "formation_energy_eV": {"reaction": "BH3(g) + NH3(g) → BN* + 3 H2(g)", "rev-vdW-DF2": -0.65, "r²SCAN+rVV10": -0.65, "optB88-vdW": -0.64, "RPBE": 0.03, "range": "0.68 eV, 138% of their mean size (0.01 eV without RPBE)", "signs": "too near zero to tell"}, "in_rev-vdW-DF2": {"bonded": "B to 2 Al and 2 Ni; N to 2 Al and 1 Ni", "bonds_to_the_slab_Å": {"B1–Ni(s)": [1.96, 2.06], "B1–Al(s)": [2.22, 2.43], "N2–Al(s)": [1.99, 2.05], "N2–Ni(s)": [2.0]}, "own_bonds_Å": {"B1–N2": 1.38}, "bader_charge_e": -1.61, "bader_charges_e": {"B1": 0.49, "N2": -2.1}, "work_function_eV": {"clean": 4.89, "with_it": 4.94}, "d_band_centre_of_the_bonded_atoms_when_clean_eV": -1.53, "largest_move_of_a_slab_atom_Å": 0.4, "wavenumbers_cm-1": "333 338 388 441 471 1238", "poses_and_their_eV_above_it_on_the_structures_mesh": [["B to 2 Al and 2 Ni; N to 2 Al and 1 Ni", 0.0], ["B to 1 Al and 2 Ni; N to 1 Al and 2 Ni", 0.1]], "structure_Å": "B1 0.00 0.00 0.96; N2 -1.32 -0.34 1.15; Al(s) 1.91 -1.17 0.03; Al(s) -1.54 1.27 -0.01; Ni(s) -0.56 -1.60 -0.21; Ni(s) 1.12 1.25 -0.06; Al(s) -2.96 -1.12 0.20"}, "run_times": ["a search for a fragment's poses with the learned potential PET-MAD (66 atoms): 112 s on 16 vCPUs (Intel Xeon).", "relaxations with a learned potential, and not DFT (66 atoms): 7 s on one shared H100.", "rev-vdW-DF2 relaxation of a slab, 4 runs (64 to 66 atoms): 23 to 62 s each on 16 vCPUs (AMD EPYC, Intel Xeon).", "rev-vdW-DF2 single point on a slab, with a search for lower electronic states, 4 runs (64 to 66 atoms): 11 to 456 s each on 16 vCPUs (AMD EPYC, Intel Xeon).", "r²SCAN+rVV10 single point on a slab, with a search for lower electronic states, 2 runs (64 to 66 atoms): 55 to 82 s each on 16 vCPUs (AMD EPYC, Intel Xeon).", "optB88-vdW single point on a slab, with a search for lower electronic states, 2 runs (64 to 66 atoms): 19 to 67 s each on 16 vCPUs (AMD EPYC, Intel Xeon).", "RPBE single point on a slab, with a search for lower electronic states, 2 runs (64 to 66 atoms): 16 to 56 s each on 16 vCPUs (AMD EPYC, Intel Xeon).", "rev-vdW-DF2 force constants of an adsorbate by finite differences in the DFT code (66 atoms): 389 s on 16 vCPUs (Intel Xeon)."]}